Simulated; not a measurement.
{"formula": "Mg7Ni2Cu2", "space_group": "C2/m", "property": "electric field gradients and quadrupole couplings", "method": {"name": "r²SCAN", "program": "our DFT code", "known_error": "In our tests on 74 crystals, 83 quadrupole couplings of various elements lay typically 10% from the measured ones, and within 25% four times in five, though small ones can be far off."}, "notes": ["The gradients are for atoms at rest. Vzz is the tensor's principal value of largest size. A coupling is the size of eQVzz/h, for the isotope's tabulated quadrupole moment Q (Stone, IAEA, INDC(NDS)-0833, 2021). A site's number counts its element's sites in the structure's order.", "The gradient at Ni is less sure than the known error says. In our repeats of gradients over 0.3 × 10²¹ V/m² that passed our other checks, our DFT code's and VASP's sizes differed by over a quarter at 17 of 48 sites of Ni and 12 of 44 of Ir, against 4% of all others."], "caution": "Some of these results are doubtful; see the notes after them.", "structure": {"cell": {"a": 6.811, "b": 7.979, "c": 6.919, "beta": 104.63}, "sites": [["Mg", "2a", 0, 0, 0], ["Mg", "4i", 0.1755, 0, 0.433], ["Mg", "8j", 0.2117, 0.3053, 0.1993], ["Ni", "4h", 0, 0.3174, 0.5], ["Cu", "4i", 0.3943, 0, 0.1696]], "relaxed_in": "r²SCAN", "starting_structure": "a calculated one from the Alexandria database"}, "values": {"sites": {"Mg1": {"Vzz_1e21_V_per_m2": -2.38, "asymmetry": 0.01, "isotope": "25Mg", "quadrupole_coupling_size_MHz": 11.5, "highest_NQR_line_MHz": 3.44}, "Mg2": {"Vzz_1e21_V_per_m2": 1.26, "asymmetry": 0.3, "isotope": "25Mg", "quadrupole_coupling_size_MHz": 6.05, "highest_NQR_line_MHz": 1.78}, "Mg3": {"Vzz_1e21_V_per_m2": -1.2, "asymmetry": 0.98, "isotope": "25Mg", "quadrupole_coupling_size_MHz": 5.79, "highest_NQR_line_MHz": 1.54}, "Ni": {"Vzz_1e21_V_per_m2": 0.78, "asymmetry": 0.03, "isotope": "61Ni", "quadrupole_coupling_size_MHz": 3.05, "highest_NQR_line_MHz": 1.52}, "Cu": {"Vzz_1e21_V_per_m2": -2.23, "asymmetry": 0.68, "Vzz_axis": "at 44° to its shortest bond (to Mg)", "isotope": "63Cu", "quadrupole_coupling_size_MHz": 11.9, "highest_NQR_line_MHz": 6.38}}}, "ground_state": {"method": "r²SCAN", "program": "our DFT code", "energy_above_hull_meV_per_atom": 87, "magnetic_order": "none"}, "notes_on_the_results": {"notes": ["By Löwdin's projections, Cu's d orbitals hold 9.84 electrons, and dxy + dx²−y² − (dxz + dyz)/2 − dz² is +0.01, with z along the axis of Vzz. These counts move charge from anions to cations, so they compare only between sites with like neighbours, and to about 0.03 electron. A positive imbalance makes Vzz more positive, but uneven p orbitals, which aren't counted, often outweigh it.", "At Mg1, Mg2, Mg3 and Ni, a coarser mesh of k-points may change the gradient by up to a quarter, or by 0.04 × 10²¹ V/m² where it is small.", "Where the asymmetry is near 1, Vzz's sign and axis say little."]}, "run_times": {"this_property": ["Our DFT code, r²SCAN single point with electric field gradients, 2 runs (11 atoms): 14 s (600 k-points) and 22 s (1,024 k-points) on 16 vCPUs (Intel Xeon).", "Our DFT code, r²SCAN single point (11 atoms, 600 k-points): 49 s on 16 vCPUs (Intel Xeon).", "Together these used 23 vCPU-minutes."]}}